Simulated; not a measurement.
{"formula": "LaNiRhSbP", "space_group": "P4/nmm", "property": "orbital make-up of the electronic states", "method": {"name": "r²SCAN, with Löwdin's projections of the states", "program": "our DFT code", "known_error": "In our tests on 61 crystals, our DFT code and VASP agreed within 0.05 eV on a centre and 1 point on a share nine times in ten, but another choice of orbitals often changes a share by 10 to 60% of itself, and typically moves a centre by 0.1 eV, or by 0.3 for an early metal's d and 0.7 for a metal's p."}, "notes": ["Our DFT code projects the states on free atoms' orbitals, made orthogonal by Löwdin's method, and our own script averages over energy, so counts and shares are approximate.", "A shell's centre is the mean energy of the middle 80% of its filled states, over all its element's atoms, and its marks are the means around their 10% and 90% points. Its count includes its share of the bonds, so a formally empty shell has one too.", "Energies are from the Fermi level, and states are counted down to −12 eV, or −17 for La 5d, Sb 5s, Sb 5p and P 3p. A shell may have gaps between its marks, so its centre is a mean and needn't be a level. Weight in a distant band can pull a mark far out, and the centre too.", "Densities of states are of both spins, and are converged to about 5%, except beside narrow peaks and in dips. Those at the Fermi level are averaged over about 0.1 eV, so beside a steep edge they take in its tail.", "The rest of the states lies in shells that aren't named, such as most elements' outer s, or in no orbital, as between the atoms. Most metals' empty p shells aren't projected on, so their neighbours' counts and shares take in part of that weight.", "The d shell of La is wide enough to take in part of the neighbours' states, so its weight in the filled states and at the Fermi level can be too high.", "The f shell of La is empty in the free atom, so its count is mixed in from other states, and its weight in the filled states and at the Fermi level depends much on the projection.", "These states are calculated without spin–orbit coupling, which would split Sb 5p."], "structure": {"origin_choice": 2, "cell": {"a": 4.322, "c": 9.932}, "sites": [["La", "2c", 0.25, 0.25, 0.2776], ["Ni", "2c", 0.25, 0.25, 0.5879], ["Rh", "2a", 0.75, 0.25, 0], ["Sb", "2c", 0.25, 0.25, 0.8507], ["P", "2b", 0.75, 0.25, 0.5]], "relaxed_in": "r²SCAN", "starting_structure": "a calculated one from the Open Quantum Materials Database"}, "values": {"filled_shells": {"La 5d": {"electrons_per_atom": 2.3, "centre_eV": -3.35, "lower_mark_eV": null, "upper_mark_eV": -0.7}, "La 4f": {"electrons_per_atom": 0.2, "centre_eV": -2.29, "lower_mark_eV": -5.9, "upper_mark_eV": -0.4}, "Ni 3d": {"electrons_per_atom": 8.8, "centre_eV": -2.56, "lower_mark_eV": -4.4, "upper_mark_eV": -1.4}, "Rh 4d": {"electrons_per_atom": 8.4, "centre_eV": -2.88, "lower_mark_eV": -4.8, "upper_mark_eV": -1.3}, "Sb 5s": {"electrons_per_atom": 1.5, "centre_eV": -10.5, "lower_mark_eV": -11.0, "upper_mark_eV": -7.1}, "Sb 5p": {"electrons_per_atom": 3.3, "centre_eV": -4.04, "lower_mark_eV": -5.5, "upper_mark_eV": -1.3}, "P 3p": {"electrons_per_atom": 3.6, "centre_eV": -4.2, "lower_mark_eV": -6.5, "upper_mark_eV": -1.4}}, "states_at_the_fermi_level_per_eV_per_atom": 0.36, "mean_states_per_eV_per_atom_in_ranges_from_the_fermi_level": {"−1.5 to 0 eV": 0.45, "−0.3 to 0 eV": 0.26, "0 to 0.3 eV": 0.61, "0 to 1.5 eV": 0.5}, "shares_at_the_fermi_level_percent": {"Rh 4d": 44, "La 5d": 15, "Sb 5p": 14, "Ni 3d": 11, "P 3p": 7, "La 4f": 4, "Sb 5s": 1, "the rest": 6}, "states_at_the_fermi_level_per_eV_per_atom_of_its_element": {"La 5d": 0.26, "La 4f": 0.065, "Ni 3d": 0.19, "Rh 4d": 0.8, "Sb 5s": 0.012, "Sb 5p": 0.25, "P 3p": 0.13}}, "ground_state": {"method": "r²SCAN", "program": "our DFT code", "energy_above_hull_meV_per_atom": 40, "magnetic_order": "none"}, "notes_on_the_results": {"notes": ["Part of La 5d lies far down, among the s bands, which pull its lower mark down to −9.4 eV, so that isn't given as a value.", "Within 1.5 eV of the Fermi level the density of states, per eV and atom and averaged over about 0.1 eV, is highest (0.92) at the lower end of that range. Within 1.5 eV of the Fermi level it is lowest (0.25) at −0.10 eV."]}, "run_times": {"this_property": ["Our DFT code, r²SCAN single point with density of states (10 atoms, 256 k-points, 1,575-point k-mesh for the density of states): 28 s on 16 vCPUs (Intel Xeon)."]}}